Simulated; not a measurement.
{"formula": "Ni2ZrGa", "space_group": "Fm-3m", "property": "relaxed structure and formation energy", "method": {"name": "r²SCAN", "program": "dft", "known_error": "On alloys and other crystals with few anions or none in our tests, it missed measured formation enthalpies by 0.05 eV per atom and volumes by 1.5% on average."}, "notes": ["A learned potential took the relaxation's first steps, and DFT finished it. No distortion of lower symmetry was looked for, except any that an order of spins or orbitals brings, so the crystal may be unstable against one.", "The hull is built from a list of measured and predicted phases of these elements, in the same method. Most of those were relaxed by a learned potential and then loosely by DFT, which in a few left the potential's cell as it was.", "In our tests the cohesive energies of 22 transition metals missed by 0.4 eV per atom on average, and a compound carries its elements' errors in proportion.", "The states at the Fermi level are averaged over about 0.1 eV.", "A real form can lie above another if it is made at high pressure or temperature. DFT can also misrank two forms, as r²SCAN puts rutile above anatase, and hcp Co above bcc."], "values": {"formation_energy_eV_per_atom": -0.54, "energy_above_hull_meV_per_atom": 66, "cohesive_energy_eV_per_atom": 5.0, "band_gap_eV": 0.0, "states_at_fermi_level_per_eV_per_atom": 0.8, "unenhanced_sommerfeld_coefficient_mJ_per_K2_per_mol_of_atoms": 1.89, "density_g_per_cm3": 8.3, "volume_Å3_per_atom": 13.93, "magnetic_order": "none", "dimensions_of_bonding": 3, "is_polar": false, "nearest_neighbours_Å": {"Ni–Ga": 2.63, "Ni–Zr": 2.63}, "neighbours": {"Ni": "4 Ga at 2.63 Å, 4 Zr at 2.63 Å and 6 Ni at 3.03 Å", "Zr": "8 Ni at 2.63 Å and 6 Ga at 3.03 Å", "Ga": "8 Ni at 2.63 Å and 6 Zr at 3.03 Å"}, "lowest_mixture_of_other_formulas": [{"formula": "Zr6Ni16Ga7", "space_group": "Fm-3m", "share_of_atoms": 0.604, "formation_energy_eV_per_atom": -0.557, "structure_is_by_analogy": true}, {"formula": "ZrNiGa", "space_group": "P-62m", "share_of_atoms": 0.312, "formation_energy_eV_per_atom": -0.691, "structure_is_from": "the Materials Project"}, {"formula": "ZrNi3", "space_group": "P6_3/mmc", "share_of_atoms": 0.083, "formation_energy_eV_per_atom": -0.441, "structure_is_from": "the Materials Project"}], "energy_above_that_mixture_meV_per_atom": 49}, "measured": ["Measured at an unlisted temperature: a = 6.103 Å (Izvestiya Akademii Nauk SSSR, Metally, page 151, 1974; COD 1522464). The relaxed volume is 1.9% smaller.", "Measurements find no magnetic order, down to 0.35 K, by heat capacity, on a polycrystal (Winterlik et al., arXiv:0808.2356, 2008).", "The measured Debye temperature is 300 K, from the low-temperature heat capacity, on a polycrystal (Winterlik et al., arXiv:0808.2356, 2008).", "The measured electron–phonon coupling is 0.551, by McMillan's formula from the critical temperature, on a polycrystal (Winterlik et al., arXiv:0808.2356, 2008).", "The measured superconducting critical temperature is 2.87 K, from the electrical resistance, on a polycrystal (Winterlik et al., arXiv:0808.2356, 2008).", "The measured Sommerfeld coefficient is 17.3 mJ/K² per mole of formula units, below 4 K, from the heat capacity, on a polycrystal (Winterlik et al., arXiv:0808.2356, 2008).", "Measured: Sommerfeld coefficient 4.33 mJ/(K² mol of atoms) (below 4 K, from the heat capacity, on a polycrystal).", "Measured: Sommerfeld coefficient 4.33 mJ/(K²·mol of atoms) (Heusler).", "Measured: band gap 0 eV (L2_1 Heusler, a metal, no gap).", "Measured: volume 14.21 Å³/atom (diffraction)."], "structure": {"cell": {"a": 6.063}, "sites": [["Ni", "8c", 0.25, 0.25, 0.25], ["Zr", "4a", 0, 0, 0], ["Ga", "4b", 0.5, 0.5, 0.5]], "relaxed_in": "r²SCAN", "before_relaxation": {"source": "a measured one from the Crystallography Open Database", "space_group": "Fm-3m", "cell": {"a": 6.103}, "sites": [["Ni", "8c", 0.25, 0.25, 0.25], ["Zr", "4a", 0, 0, 0], ["Ga", "4b", 0.5, 0.5, 0.5]]}}, "notes_on_the_results": {"notes": ["The formation energy is relative to ferromagnetic fcc Ni, ω-Zr (lower in r²SCAN than its usual form) and α-Ga.", "The crystal lies 66 meV per atom above another structure of this formula, one from OQMD in space group P6_3/mmc. That structure has a formation energy of −0.606 eV per atom and 14.4 Å³ per atom, and is listed with 8 atoms in its primitive cell. On its own mesh of k-points, that structure's gap is zero in r²SCAN.", "The relaxed crystal is itself among the listed phases, one from the Materials Project, and the Materials Project or the COD lists a sample in its space group.", "No lower state came from starting with parallel or opposed spins."]}, "run_times": {"relaxation_and_ground_state": ["r²SCAN single point, 15 runs: from 1 s (4 atoms, 8×8×8 k-mesh, light settings) to 33 s (8 atoms, 256 k-points, spin-polarised, light settings) on 4 vCPUs (AMD EPYC), summing to 2.7 min.", "r²SCAN relaxation, 2 runs (4 atoms): 11 s (9×9×9 k-mesh, 4 steps) and 14 s (16×16×16 k-mesh, 3 steps) on 4 vCPUs.", "r²SCAN single point with band energies (4 atoms, 9×9×9 k-mesh, bands at 132 k-points): 4 s on 4 vCPUs (AMD EPYC).", "Together these used 13 vCPU-minutes."]}}